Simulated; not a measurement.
{"formula": "La2BiCuS5", "space_group": "Pnma", "property": "surface energy and band edges", "of": {"face": "(0 0 1)", "termination": "S, with S at 0.56 Å and La at 1.05 Å beneath it as cut"}, "method": {"name": "r²SCAN on a slab", "program": "dft"}, "notes": ["The cut breaks 16.6 La–S (2.98 to 3.18 Å) bonds per nm², for the two new faces together.", "The slab is bare and stoichiometric. A learned potential (PET-OMat) chose its cut and starting positions, from which r²SCAN relaxed it, with its middle held.", "The values leave out spin–orbit coupling.", "The remaining notes are on the crystal's structure and ground state.", "r²SCAN puts Cu's and Ag's filled d levels too high, so such a compound's gap is typically 0.6 to 1.1 eV too narrow, and can close."], "caution": "Some of these results are doubtful; see the notes after them.", "structure": {"cell": {"a": 12.06, "b": 3.998, "c": 17.075}, "sites": [["La", "4c", 0.0352, 0.25, 0.1733], ["La", "4c", 0.3741, 0.25, 0.0971], ["Bi", "4c", 0.2996, 0.25, 0.8629], ["Cu", "4c", 0.4099, 0.25, 0.4972], ["S", "4c", 0.0102, 0.25, 0.7017], ["S", "4c", 0.0854, 0.25, 0.9262], ["S", "4c", 0.106, 0.25, 0.4687], ["S", "4c", 0.2624, 0.25, 0.2655], ["S", "4c", 0.3087, 0.25, 0.6095]], "relaxed_in": "r²SCAN", "starting_structure": "a calculated one from the Materials Project", "slab": {"atoms": 72, "thickness_A": 34.1, "surface_cell": {"a": 4.0, "b": 12.06, "gamma": 90.0}}}, "values": {"surface_energy_J_per_m2": null, "ionisation_energy_eV": null, "electron_affinity_eV": null}, "ground_state": {"method": "r²SCAN", "program": "dft", "energy_above_hull_meV_per_atom": 0, "magnetic_order": "none"}, "notes_on_the_results": {"notes": ["More than 3.5 Å below the face, neighbouring atoms move 1.4 Å against each other as the slab relaxes, so it may no longer be a piece of this crystal. So its figures are unreliable, and none is given as a value."], "on_the_method": {"known_error": "None applies, since it gives no value."}}, "run_times": {"this_property": ["The learned potential PET-OMat, first guess at the structure, which DFT may not use (36 atoms): 12 s on 4 vCPUs (AMD EPYC).", "The learned potential PET-OMat, screening and relaxations of candidate slabs, 3 runs (at most 128 atoms): from 2.3 min (1 face) to 7.7 min (13 faces) on 16 vCPUs (AMD EPYC), summing to 12 min.", "r²SCAN relaxation in a fixed cell, 10 runs (cell with vacuum): from 27 s (36 atoms, 10 k-points, 6 steps) to 4.3 min (108 atoms, 12 k-points, 9 steps) on 16 vCPUs (AMD EPYC), summing to 16 min.", "r²SCAN single point, 13 runs: from 16 s (36 atoms, 12 k-points, cell with vacuum) to 3.0 min (108 atoms, 16 k-points, cell with vacuum) on 16 vCPUs (AMD EPYC), summing to 11 min.", "r²SCAN single point, 5 runs (36 atoms): from 18 s (4 k-points, cell with vacuum) to 73 s (12 k-points, cell with vacuum) on 4 vCPUs (AMD EPYC), summing to 3.7 min.", "r²SCAN single point with band energies, 6 runs: from 12 s (36 atoms, 24 k-points, bands at 1 k-point) to 4.5 min (108 atoms, 16 k-points, bands at 15 k-points, cell with vacuum) on 16 vCPUs (AMD EPYC), summing to 15 min.", "r²SCAN single point with band energies (36 atoms, 10 k-points, bands at 1 k-point): 28 s on 4 vCPUs (AMD EPYC).", "HSE06 single point (36 atoms, 10 k-points): 20 s on 32 vCPUs (AMD EPYC).", "HSE06 single point, 4 runs (cell with vacuum): from 46 s (36 atoms, 4 k-points) to 3.7 min (72 atoms, 4 k-points) on 16 vCPUs (AMD EPYC), summing to 9.1 min.", "Together these used 17 vCPU-hours.", "These runs were for 5 cuts of its faces together."]}}